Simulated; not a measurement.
{"formula": "MgSb2O4", "space_group": "P4_2/mbc", "property": "refractive index and optical absorption", "method": {"name": "r²SCAN by independent particles, moved to HSE06's gap, without excitons, local fields, phonons or spin–orbit coupling", "program": "dft", "known_error": "In our tests on 54 crystals with direct gaps over 1.2 eV, it missed the refractive index measured below the gap by 3% on average, while Abbe numbers were about a quarter too high, and absorption near the edge was often only half the measured."}, "notes": ["If p, d or f levels of Sb form a band edge, spin–orbit coupling mixes them, which can brighten a weak or forbidden transition, though not one that parity forbids.", "The onsets share the error of HSE06's gap. In our tests on 31 oxides and halides of Zn, Cd, Ga, In, Ge, Sn or Sb, HSE06's gap was nearly always narrower than the measured one, by 0.55 eV on average.", "The remaining notes are on the crystal's structure and ground state.", "The gap in r²SCAN is typically 20 to 30% too narrow, by our tests."], "structure": {"cell": {"a": 8.506, "c": 5.957}, "sites": [["Mg", "4d", 0, 0.5, 0.25], ["Sb", "8h", 0.1651, 0.1751, 0], ["O", "8g", 0.1773, 0.6773, 0.25], ["O", "8h", 0.1341, 0.4002, 0]], "relaxed_in": "r²SCAN", "starting_structure": "a calculated one from the Materials Project"}, "values": {"refractive_index_at_long_wavelengths": 2.05, "electronic_permittivity": 4.19, "refractive_index_at_589_nm": 2.12, "refractive_index_at_589_nm_by_polarisation": {"across c": 2.1, "along c": 2.16}, "birefringence_at_long_wavelengths": 0.049, "birefringence_at_589_nm": 0.063, "abbe_number": 18, "onset_of_direct_absorption_at_1_per_μm_eV": 3.67, "onset_above_band_gap_eV": 0.25, "onset_of_direct_absorption_at_10_per_μm_eV": 4.43, "direct_absorption_at_589_nm_per_μm": 0, "efficiency_of_an_ideal_solar_cell_0.5_μm_thick_by_direct_absorption_percent": 0.7}, "ground_state": {"method": "r²SCAN", "program": "dft", "energy_above_hull_meV_per_atom": 0, "magnetic_order": "none"}, "notes_on_the_results": {"notes": ["Every transition is moved up by 0.60 eV, which makes the least direct gap 3.42 eV, as in HSE06. That is also its band gap.", "The transition across r²SCAN's least direct gap, at Γ, is forbidden or nearly so: its Kane energy 2|p|²/m is under 0.01 eV. The first transition at that point whose mean Kane energy is 1 eV or more lies 0.86 eV higher.", "The polarisations' onsets lie close together: their spread, from where one reaches 1 per μm to where all do, is 0.08 eV.", "Up to 10 eV, the mean ε₂, smoothed, has peaks of 5.5 at 5.3 eV, 5.2 at 6.0 eV and 4.2 at 8.0 eV."]}, "run_times": {"this_property": ["HSE06 single point (28 atoms, 36 k-points): 18 s on 16 vCPUs (AMD EPYC).", "r²SCAN single point with independent-particle optics, 2 runs (28 atoms, 54 k-points): 21 s (1 k-point for the optics, 46 empty bands) and 9.8 min (90 empty bands) on 4 vCPUs (AMD EPYC).", "Together these used 46 vCPU-minutes."]}}